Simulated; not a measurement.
{"formula": "Rb3Y3ThTe8", "space_group": "R-3m", "property": "orbital make-up of the electronic states", "method": {"name": "r²SCAN+rVV10, with Löwdin's projections of the states", "program": "our DFT code", "known_error": "In our tests on 61 crystals, our DFT code and VASP agreed within 0.05 eV on a centre and 1 point on a share nine times in ten, but another choice of orbitals often changes a share by 10 to 60% of itself, and typically moves a centre by 0.1 eV, or by 0.3 for an early metal's d and 0.7 for a metal's p."}, "notes": ["Our DFT code projects the states on free atoms' orbitals, made orthogonal by Löwdin's method, and our own script averages over energy, so counts and shares are approximate.", "A shell's centre is the mean energy of the middle 80% of its filled states, over all its element's atoms, and its marks are the means around their 10% and 90% points. Its count includes its share of the bonds, so a formally empty shell has one too.", "Energies are from the valence-band top, and states are counted down to −12 eV, or −17 for Rb 4p, Y 4d, Th 6d, Te 5s and Te 5p. A shell may have gaps between its marks, so its centre is a mean and needn't be a level. Weight in a distant band can pull a mark far out, and the centre too.", "The shares of the highest filled and the lowest empty state are means over any states that are degenerate with them. Those within 0.3 eV can differ, since a flatter band nearby can outweigh that state.", "In reality the 5f states of Th are much changed by spin–orbit coupling and by correlation, which are left out, so their figures are only a rough guide.", "The rest of the states lies in shells that aren't named, such as most elements' outer s, or in no orbital, as between the atoms. Most metals' empty p shells aren't projected on, so their neighbours' counts and shares take in part of that weight.", "The d shells of Y and Th are wide enough to take in part of the neighbours' states, so their weight in the filled states can be too high.", "The f shell of Th is empty in the free atom, so its count is mixed in from other states, and its weight in the filled states depends much on the projection.", "These states are calculated without spin–orbit coupling, which would split Rb 4p, Te 5p, Th 5f and Th 6d.", "The remaining notes are on the crystal's structure and ground state.", "The gap in r²SCAN+rVV10 is typically 20 to 30% too narrow, by our tests.", "With spin–orbit coupling a gap in r²SCAN+rVV10 is usually too narrow, so it needn't be nearer the real one than the gap without."], "values": {"filled_shells": {"Rb 4p": {"electrons_per_atom": 6.0, "centre_eV": -11.06, "lower_mark_eV": -11.2, "upper_mark_eV": -10.6}, "Y 4d": {"electrons_per_atom": 1.8, "centre_eV": null, "lower_mark_eV": null, "upper_mark_eV": -1.1}, "Th 6d": {"electrons_per_atom": 2.4, "centre_eV": null, "lower_mark_eV": null, "upper_mark_eV": -1.2}, "Th 5f": {"electrons_per_atom": 0.6, "centre_eV": -0.89, "lower_mark_eV": -3.2, "upper_mark_eV": -0.3}, "Te 5s": {"electrons_per_atom": 1.7, "centre_eV": -9.94, "lower_mark_eV": -10.6, "upper_mark_eV": -9.4}, "Te 5p": {"electrons_per_atom": 4.7, "centre_eV": -1.56, "lower_mark_eV": -2.7, "upper_mark_eV": -0.6}}, "shares_within_0.3_eV_of_the_valence_band_top_percent": {"Te 5p": 87, "Th 5f": 7, "Y 4d": 3, "Th 6d": 1, "the rest": 2}, "shares_within_0.3_eV_of_the_conduction_band_bottom_percent": {"Y 4d": 51, "Th 6d": 26, "Te 5p": 9, "Th 5f": 2, "Te 5s": 1, "the rest": 12}, "shares_of_the_highest_filled_state_percent": {"Te 5p": 91, "Th 5f": 8, "the rest": 1}, "shares_of_the_lowest_empty_state_percent": {"Y 4d": 50, "Th 6d": 28, "Te 5p": 9, "Te 5s": 1, "the rest": 13}}, "structure": {"cell": {"a": 8.923, "c": 25.625}, "sites": [["Rb", "9d", 0.5, 0, 0.5], ["Y", "9e", 0.5, 0, 0], ["Th", "3a", 0, 0, 0], ["Te", "6c", 0, 0, 0.2663], ["Te", "18h", 0.1637, 0.8363, 0.5987]], "relaxed_in": "r²SCAN+rVV10", "starting_structure": "a calculated one from the Alexandria database"}, "ground_state": {"method": "r²SCAN+rVV10", "program": "our DFT code", "energy_above_hull_meV_per_atom": 8, "magnetic_order": "none"}, "notes_on_the_results": {"notes": ["Part of Y 4d lies far down, among the s bands, which pull its lower mark down to −8.4 eV, and can pull its centre too, which comes out at −2.24 eV, so neither is given as a value.", "Part of Th 6d lies far down, among the s bands, which pull its lower mark down to −9.0 eV, and can pull its centre too, which comes out at −2.57 eV, so neither is given as a value.", "The highest energy at which Rb 4p holds most of the states is −10.91 eV, and the next band begins 0.20 eV above that."]}, "run_times": {"this_property": ["Our DFT code, r²SCAN+rVV10 single point with density of states (15 atoms, 4×4×4 k-mesh, 8×8×8 k-mesh for the density of states): 67 s on 16 vCPUs (Intel Xeon)."]}}